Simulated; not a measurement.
{"formula": "Mn3V2O8", "space_group": "Cmce", "property": "electronic permittivity and Born charges", "method": {"name": "HSE06 perturbation theory, with the ions held, on the structure from r²SCAN+U (U = 1.7 eV on Mn and 1 eV on V), in its magnetic order", "program": "dft", "known_error": "In our tests of HSE06 on 15 magnetic insulators, beside four in which it gave no value or didn't finish, the electronic permittivity was typically 6% from the measured one, and no crystal's mean error was much over 10%, except in two compounds of Eu, whose values were 20 and 51% too high."}, "notes": ["The indices and the reflectance, at normal incidence, hold well below the gap and above the vibrations, and the polarisability is by Clausius and Mossotti's relation. A single permittivity is a mean over directions, and the single index and the reflectance follow from the mean electronic permittivity. The principal indices are listed lowest first, and the birefringence is their spread.", "Tensors have x along a and y in the plane of a and b, and a Born tensor is that of the atom at its site's listed position, with a row for each direction of the field. An element's sites are numbered in the structure's order.", "The structure's stability wasn't tested in HSE06.", "The remaining notes are on the crystal's structure and ground state.", "A non-collinear magnetic order, of which none was calculated, may be lower.", "In our tests on oxides of divalent Mn or Ni, the gap in r²SCAN with a U was mostly too narrow, by up to 1.8 eV.", "r²SCAN+U can choose the wrong magnetic order, or give one to a crystal that really has none."], "caution": "The crystal's structure or ground state is in some doubt; see the notes after the results.", "structure": {"cell": {"a": 6.223, "b": 11.736, "c": 8.473}, "sites": [["Mn", "4a", 0, 0, 0], ["Mn", "8e", 0.25, 0.1365, 0.25], ["V", "8f", 0, 0.121, 0.6188], ["O", "8f", 0, 0.0018, 0.7499], ["O", "8f", 0, 0.2466, 0.7235], ["O", "16g", 0.2239, 0.1173, 0.5027]], "relaxed_in": "r²SCAN+U (U = 1.7 eV on Mn and 1 eV on V)", "starting_structure": "a measured one from the Crystallography Open Database"}, "values": {"electronic_permittivity": 4.64, "refractive_index": 2.15, "principal_refractive_indices": [2.128, 2.159, 2.171], "birefringence": 0.043, "reflectance_below_the_gap": 0.134, "electronic_polarisability_Å3_per_formula_unit": 20.2, "electronic_permittivity_tensor": [[4.53, 0, 0], [0, 4.71, 0], [0, 0, 4.66]], "born_charges_e": [{"site": "Mn1", "mean": 2.85, "tensor": [[3.54, 0, 0], [0, 2.1, -0.37], [0, -0.66, 2.91]]}, {"site": "Mn2", "mean": 2.69, "tensor": [[2.38, 0, -0.63], [0, 3.01, 0], [-0.03, 0, 2.68]]}, {"site": "V", "mean": 4.03, "tensor": [[3.81, 0, 0], [0, 4.2, 0.19], [0, -0.19, 4.06]]}, {"site": "O1", "mean": -2.27, "tensor": [[-1.32, 0, 0], [0, -2.93, 1.32], [0, 1.52, -2.57]]}, {"site": "O2", "mean": -2.03, "tensor": [[-1.27, 0, 0], [0, -3.37, -1.22], [0, -1.25, -1.45]]}, {"site": "O3", "mean": -1.92, "tensor": [[-2.69, 0.22, 1.32], [0.28, -0.98, -0.03], [1.24, -0.1, -2.09]]}]}, "ground_state": {"method": "r²SCAN+U", "program": "dft", "energy_above_hull_meV_per_atom": 0, "magnetic_order": "ferrimagnetic", "kind_of_order_is_decided_in_this_method": false}, "notes_on_the_results": {"notes": ["The remaining notes are on the crystal's structure and ground state.", "The magnetic order is undecided, since the lowest states are too close to rank with confidence.", "The gap depends on the order: in r²SCAN+U and on the same k-points, another state, with opposed spins and no net moment, has a gap that is 0.27 eV wider."]}, "run_times": {"this_property": ["HSE06 single point (26 atoms, 3×3×3 k-mesh, spin-polarised): 56 s on 16 vCPUs (Intel Xeon).", "HSE06 DFPT permittivity and Born charges with their ground state (26 atoms, 3×3×3 k-mesh, spin-polarised): 12 min on 32 vCPUs (AMD EPYC).", "Together these used 6.6 vCPU-hours."]}}